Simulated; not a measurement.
{"fragment": "H2", "formula": "H2", "covered_by": "acac*, 5 in the cell, or 3.1 a nm²", "abbreviations": {"acac": "acetylacetonate, C5H7O2"}, "face": "Ir(111)", "about": "Part of a network of reactions for the thermal atomic layer deposition of Ir on itself. The slab was cut from the crystal at rev-vdW-DF2's lattice (a = 3.859 Å), and is 11.1 Å thick, with its lowest 67% of atoms held. In rev-vdW-DF2's tests of this slab with Cl, CO and an adatom, a finer k-mesh than the energies' moved an energy of adsorption by up to 0.02 eV (1.0%), a wider cell (where the site was the same) by 0.05 eV (2.3%), and more held layers by 0.06 eV (2.9%), where the percentages are of those energies' mean size.", "method": "Plane-wave PAW DFT in our DFT code. rev-vdW-DF2 made the structures and vibrations, from starts that learned potentials proposed, and r²SCAN+rVV10, optB88-vdW and RPBE are single points on those structures. optB88-vdW is close kin to rev-vdW-DF2, so their agreement shows little. RPBE has no dispersion, so it binds large fragments too weakly, to the slab and to each other. A star marks what is adsorbed. Energies are electronic, with no zero-point energy unless they say so. PET-MAD ran with D3 dispersion. The slab is Ir150, with its lowest 100 atoms held, in a cell of 1.61 nm² by 30 Å, with a dipole correction. Its k-mesh is 2×2 shifted for structures and 3×3 shifted for energies, which are extrapolated from a Gaussian smearing of 0.2 eV. Each energy had a search for lower electronic states. rev-vdW-DF2's also tested for a magnet, and the other methods have spin only where it found one. In a bond or a structure the slab's atoms are marked (s) and the layer's (l), and z is from the slab's highest atom under the layer alone. Atoms count as bonded within 1.22 times the sum of their covalent radii plus 0.1 Å, and hollows of different stacking aren't told apart. Wavenumbers are with the slab held still, so by the reduced mass the stretch of a bond to one of its atoms is too low, by up to about half where that atom is much the lighter. The layer is held still too, so the stretch of a heavy atom's bond to one of its light atoms can be several times too low. The layer's copies are spectators, and whatever the equation names is added to them. Every structure has that same count, which stay whole on the slab but are arranged anew, and its energy is taken against the layer alone, as its own search arranged it, which needn't be the lowest way. What is added can squeeze the spectators into the rest of a small cell, which can cost more than on a wide face at this coverage. Only a metal atom that is added, bare or in a complex, may bond to spectators, and not if one of its ligands is their like. Any other bond to one counts as another species, and so as another step. Whether such a layer would form, or last at a process's temperature, isn't tested here.", "the_layer_alone_in_rev-vdW-DF2": {"copies_by_their_bonds": {"C to 1 Ir; O to 1 Ir (×2)": 3, "C to 1 Ir (×2); O to 1 Ir (×2)": 2}}, "known_errors": ["Against 9 binding energies of H, O and small molecules on Ru, Rh and Ir, derived from measurements, the mean absolute error was 0.33 eV (29% of the mean size) in rev-vdW-DF2, 0.49 (43%) in r²SCAN+rVV10, 0.33 (29%) in optB88-vdW and 0.29 (25%) in RPBE. In rev-vdW-DF2, all of them were too strong. RPBE's error is mostly that of NH₃ and two alkanes, which it binds too weakly or not at all. In rev-vdW-DF2, 7 differences between them of over 0.2 eV (0.61 on average) were 25% off, and 100% had the right sign. So rev-vdW-DF2 missed our pass mark (0.2 eV and 25%, with differences under 50% off and 85% right in sign). Trends between faces are barely tested. No measured case had a halogen, a precursor or a large ligand, or was on Mo or a compound.", "That check is of clean faces. Among spectators only two values were checked, water's binding among O on Ru and CO's barrier to burning among O on Rh (with 0.44 of a layer, against the measured 0.5), and the mean absolute error was 0.18 eV (20% of the mean size) in rev-vdW-DF2, 0.33 (37%) in r²SCAN+rVV10, 0.18 (21%) in optB88-vdW and 0.27 (30%) in RPBE. These are too few for a pass.", "A lower arrangement may exist. A fragment that is no step's reactant has seldom had such a start.", "Of 161 random states and tops on covered faces, a search twice as long from another seed found one lower by over 0.1 eV for 29 (18%), by 1.12 eV at most, and only a higher one for 25. It found one for 1 of the 2 that had none.", "In 14 random cases with no spin in the narrower cells, VASP's r²SCAN+rVV10 gave the saddles' heights over their two ends within 0.008 eV of this program's on average (1.0% of their mean size), and 0.04 eV at worst."], "search": "The learned potential PET-MAD relaxed 56 starts, and then 32 changes to the lowest. The starts brought the free molecule down onto the layer or into a hole in it, or took its poses from the clean face, so a lower form may lie behind a barrier. Some were set aside, as it broke up (8 starts); a spectator broke up (1 start). Another learned potential relaxed the lowest again. DFT relaxed 5 of the proposed structures.", "reaction": "H2(g) → H2*", "its_energy_eV": {"covered": {"rev-vdW-DF2": -0.05, "r²SCAN+rVV10": -0.06, "optB88-vdW": -0.08, "RPBE": 0.06, "range": "0.14 eV, of values near zero (0.03 eV without RPBE)", "signs": "differ, but only by RPBE's"}, "clean": {"rev-vdW-DF2": -0.05, "r²SCAN+rVV10": -0.06, "optB88-vdW": -0.06, "RPBE": 0.02}}, "entrance": {"about": "A rough estimate of what it costs to get through the layer. PET-MAD pressed the molecule through the layer onto the slab and lifted it off in several ways, and DFT relaxed only the highest point of the lowest one or two, with the height of its centre held and springs that keep its bonds from stretching far, which can raise it. A point whose layer then moved by over 0.8 Å is passed over, so the easiest way in may be lower. It lay 3.2 Å from the slab. That is no saddle, it includes any rearranging of the layer, and the factor has no entropy. The layer moved by up to 0.7 Å in that relaxation, so a point further in may lie higher.", "above_the_free_molecule_eV": {"r²SCAN+rVV10": 0.15, "optB88-vdW": 0.14, "RPBE": 0.43, "signs": "agree"}, "°C": [200, 300, 400], "log10_Boltzmann_factor": {"rev-vdW-DF2": [-1.9, -1.5, -1.3], "r²SCAN+rVV10": [-1.6, -1.3, -1.1], "optB88-vdW": [-1.5, -1.3, -1.1], "RPBE": [-4.5, -3.7, -3.2], "range": [3.0, 2.4, 2.1], "range_without_RPBE": [0.4, 0.2, 0.2]}}, "in_rev-vdW-DF2": {"bonded": "it lies clear of the slab", "bonded_on_the_clean_face": "no bond to the slab", "bonds_to_the_slab_Å": "none, and the nearest contact is 5.61 Å", "own_bonds_Å": {"H1–H2": 0.75}, "bader_charge_e": -0.0, "bader_charges_e": {"H1": 0.01, "H2": -0.01}, "work_function_eV": {"the_layer_alone": 3.24, "with_it": 3.26}, "wavenumbers_cm-1": "97 106 136 170 230 4277", "to_the_nearest_spectators_Å": ["H1–H(l) 2.49", "H1–H(l) 2.59", "H1–H(l) 3.97"], "structure_Å": "H1 0.00 0.00 5.33; H2 0.39 -0.01 5.98; H(l) -1.66 1.31 4.01; H(l) 1.20 -2.13 4.49; H(l) -1.41 -2.80 2.89"}, "notes": ["Some of the clean face's values are from a cell of another width."], "doubts": ["Some of these results are doubtful; see the notes after them."], "notes_on_the_results": {"doubts": ["In rev-vdW-DF2 3 of 5 starts of H2* didn't stay as they were. The lowest of those became 2 H*, 0.61 eV below the given state, which may be short-lived.", "On PET-MAD 9 of 56 starts of H2* broke up, so it may split where it reaches the slab, as most of those starts put it in a ready hole in the layer. Its state is only the lowest that stayed whole."]}, "run_times": ["a search for a fragment's layers with the learned potential PET-MAD (276 atoms): 7,503 s on 16 vCPUs (AMD EPYC).", "anneals by molecular dynamics, and relaxations with a learned potential, and not DFT (220 atoms): 168 s on one shared H100.", "relaxations with a learned potential, and not DFT, 2 runs (220 to 222 atoms): 3 to 5 s each on one shared H100.", "rev-vdW-DF2 relaxation of a slab in our DFT code, 10 runs (220 to 222 atoms): 433 to 1,928 s each on 16 vCPUs (AMD EPYC, Intel Xeon).", "a run of our DFT code that needed more memory (220 atoms): 724 s on 32 vCPUs (AMD EPYC).", "rev-vdW-DF2 single point on a slab in our DFT code, with a search for lower electronic states (220 atoms): 925 s on 60 vCPUs (Intel Xeon).", "a search for a fragment's poses with the learned potential PET-MAD (152 atoms): 260 s on 16 vCPUs (AMD EPYC).", "a search for a fragment's poses among spectators with the learned potential PET-MAD (222 atoms): 2,346 s on 16 vCPUs (Intel Xeon).", "rev-vdW-DF2 single point on a slab in our DFT code, with a search for lower electronic states, 3 runs (220 to 222 atoms): 1,024 to 3,268 s each on 32 vCPUs (AMD EPYC, Intel Xeon).", "r²SCAN+rVV10 single point on a slab in our DFT code, with a search for lower electronic states, 3 runs (220 to 222 atoms): 390 to 568 s each on 32 vCPUs (AMD EPYC).", "optB88-vdW single point on a slab in our DFT code, with a search for lower electronic states, 3 runs (220 to 222 atoms): 160 to 320 s each on 32 vCPUs (AMD EPYC, Intel Xeon).", "RPBE single point on a slab in our DFT code, with a search for lower electronic states, 3 runs (220 to 222 atoms): 128 to 393 s each on 32 vCPUs (AMD EPYC, Intel Xeon).", "rev-vdW-DF2 single point on a slab in our DFT code, with a search for lower electronic states (220 atoms): 176 s on 16 vCPUs (AMD EPYC).", "rev-vdW-DF2 force constants of an adsorbate by finite differences in our DFT code (222 atoms): 856 s on 16 vCPUs (AMD EPYC).", "rev-vdW-DF2 relaxation with a molecule's height held in our DFT code, with the learned potential PET-MAD choosing the steps, 2 runs (222 atoms): 301 to 528 s each on 16 vCPUs (AMD EPYC)."]}